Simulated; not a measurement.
{"formula": "YCuHfS4", "space_group": "Imma", "property": "Seebeck coefficient against doping and temperature", "of": {"carriers": "electrons"}, "method": {"name": "Boltzmann equation at a constant relaxation time, on r²SCAN's bands with spin–orbit coupling", "program": "The DFT code and BoltzTraP2 26.3.1", "known_error": "In our tests on 18 doped crystals with gaps under 1 eV in r²SCAN, it missed 76 measured coefficients by 24 μV/K in the median, and nine in ten by under 100."}, "notes": ["BoltzTraP2 interpolated the bands from 120 k-points that symmetry leaves distinct, and misses further points near the edges by about 1 meV.", "The undoped values hang on the gap, and the coefficient above all on the assumption that electrons and holes have the same relaxation time. At 300 K they hold only for a perfect crystal, since a real one's defects can outnumber so few carriers.", "Each mass is that of one parabolic band with as many electrons and the same conductivity or Seebeck coefficient. Those are of the electrons alone, and count the undoped crystal's own among them.", "The values without an axis are for grains of all orientations side by side.", "While one sign of carrier conducts, the coefficient depends on how the relaxation time changes with energy, and not on its length. The second set of values has scattering in proportion to the density of states, which in doped crystals missed measurements by more, nearly always falling short, and sometimes had the wrong sign.", "Doping only moves the Fermi level in the static crystal's bands, which is crude at 10²¹ per cm³. Phonon drag and polarons are left out, and whether the crystal can be so doped or so heated isn't calculated.", "The remaining notes are on the crystal's structure and ground state.", "r²SCAN puts Cu's and Ag's filled d levels too high, so such a compound's gap is typically 0.6 to 1.1 eV too narrow, and can close."], "caution": "Some of these results are doubtful; see the notes after them.", "structure": {"cell": {"a": 7.431, "b": 7.594, "c": 10.681}, "sites": [["Y", "4a", 0, 0, 0], ["Cu", "4e", 0, 0.25, 0.6212], ["Hf", "4c", 0.25, 0.25, 0.25], ["S", "8h", 0, 0.0138, 0.2552], ["S", "8i", 0.244, 0.25, 0.4873]], "relaxed_in": "r²SCAN", "starting_structure": "a calculated one from the Alexandria database"}, "values": {"net_doping_per_cm3": [1e+18, 1e+19, 1e+20, 1e+21], "seebeck_coefficient_microvolt_per_K": {"300 K": [-310, -139, -46, null], "600 K": [-168, -215, -92, null], "900 K": [-98, -161, -139, null]}, "seebeck_coefficient_with_scattering_by_density_of_states_microvolt_per_K": {"300 K": [-246, -84, -11, null], "600 K": [-238, -153, -29, null], "900 K": [-176, -159, -54, null]}, "seebeck_coefficient_by_axis_microvolt_per_K": {"a": {"300 K": [-311, -142, -50, null], "600 K": [-103, -216, -102, null], "900 K": [-74, -151, -152, null]}, "b": {"300 K": [-312, -140, -47, null], "600 K": [-250, -222, -94, null], "900 K": [-154, -194, -140, null]}, "c": {"300 K": [-306, -135, -38, null], "600 K": [-170, -206, -77, null], "900 K": [-71, -137, -116, null]}}, "conductivity_over_relaxation_time_1e18_per_ohm_m_s": {"300 K": [0.1, 0.94, 6.5, null], "600 K": [0.25, 0.84, 6.2, null], "900 K": [1.0, 1.3, 5.8, null]}, "conductivity_over_relaxation_time_by_axis_1e18_per_ohm_m_s": {"a": {"300 K": [0.11, 0.98, 7.4, null], "600 K": [0.3, 0.91, 7.1, null], "900 K": [1.2, 1.5, 6.8, null]}, "b": {"300 K": [0.1, 0.95, 6.8, null], "600 K": [0.23, 0.86, 6.4, null], "900 K": [0.93, 1.2, 6.0, null]}, "c": {"300 K": [0.099, 0.88, 5.4, null], "600 K": [0.23, 0.76, 5.0, null], "900 K": [0.87, 1.1, 4.4, null]}}, "undoped_seebeck_coefficient_microvolt_per_K": {"300 K": -159, "600 K": -104, "900 K": -88}, "undoped_seebeck_coefficient_with_scattering_by_density_of_states_microvolt_per_K": {"300 K": -416, "600 K": -242, "900 K": -177}, "undoped_seebeck_coefficient_by_axis_microvolt_per_K": {"a": {"300 K": 49, "600 K": -23, "900 K": -62}, "b": {"300 K": -433, "600 K": -217, "900 K": -147}, "c": {"300 K": -242, "600 K": -109, "900 K": -61}}, "undoped_conductivity_over_relaxation_time_1e18_per_ohm_m_s": {"300 K": 0.006, "600 K": 0.22, "900 K": 0.98}, "undoped_conductivity_over_relaxation_time_by_axis_1e18_per_ohm_m_s": {"a": {"300 K": 0.0082, "600 K": 0.28, "900 K": 1.2}, "b": {"300 K": 0.0046, "600 K": 0.19, "900 K": 0.91}, "c": {"300 K": 0.0053, "600 K": 0.2, "900 K": 0.85}}, "undoped_carriers_of_each_sign_per_cm3": {"300 K": 3.9e+16, "600 K": 1.9e+18, "900 K": 1e+19}, "fermi_level_above_the_conduction_band_bottom_eV": {"300 K": [-0.03, 0.06, 0.24, null], "600 K": [-0.07, 0.02, 0.22, null], "900 K": [-0.05, -0.01, 0.19, null]}, "conductivity_mass_in_electron_masses": {"300 K": [0.27, 0.3, 0.43, null], "600 K": [0.33, 0.35, 0.46, null], "900 K": [0.4, 0.41, 0.49, null]}, "seebeck_mass_in_electron_masses": {"300 K": [0.24, 0.25, 0.33, null], "600 K": [0.27, 0.28, 0.35, null], "900 K": [0.33, 0.33, 0.4, null]}, "highest_power_factor_over_relaxation_time_1e10_W_per_m_K2_s": {"300 K": 2.3, "600 K": 9.4, "900 K": 21}, "doping_at_that_power_factor_per_cm3": {"300 K": 5e+20, "600 K": 6e+20, "900 K": 6e+20}, "seebeck_coefficient_at_that_power_factor_microvolt_per_K": {"300 K": -32, "600 K": -64, "900 K": -92}, "with_a_coefficient_of_at_least_100_microvolt_per_K": {"highest_power_factor_over_relaxation_time_1e10_W_per_m_K2_s": {"300 K": 1.8, "600 K": 5.3, "900 K": 16}, "doping_at_that_power_factor_per_cm3": {"300 K": 1e+19, "600 K": 6e+19, "900 K": 4e+20}, "seebeck_coefficient_at_that_power_factor_microvolt_per_K": {"300 K": -127, "600 K": -112, "900 K": -100}}, "gap_of_these_bands_eV": 0.27}, "ground_state": {"method": "r²SCAN", "program": "dft", "energy_above_hull_meV_per_atom": 10, "magnetic_order": "none"}, "notes_on_the_results": {"notes": ["The undoped crystal's own electrons and holes change the coefficient by 10 μV/K or more up to 10¹⁹ per cm³ at 600 K and up to 10¹⁹ at 900 K, and the second set's often at heavier doping and lower temperature too. Those values hang on the gap, and on giving electrons and holes the same relaxation time. r²SCAN usually makes a gap too narrow. HSE06 gives these bands a gap of 0.99 eV.", "The bands have a gap of 0.27 eV, against a gap of 0.27 eV without spin–orbit coupling.", "Within 0.3 eV of their bottom, the conduction bands have minima at Γ (one valley).", "A null Seebeck coefficient at one doping is where the Fermi level would lie over 0.5 eV beyond the gap, which wasn't calculated.", "The highest power factor is sought among the dopings of 10¹⁷ to 10²¹ per cm³ that give the coefficient the carriers' own sign, and leave the Fermi level within 0.5 eV of the gap. At 300, 600 and 900 K it is still rising at one of those limits. At 300, 600 and 900 K its coefficient is under 100 μV/K in size, so the carriers' own conduction of heat would leave a poor thermoelectric."]}, "run_times": {"this_property": ["r²SCAN+SOC single point with band energies, 3 runs (14 atoms, 72 k-points): from 12 s (bands at 27 k-points) to 42 s (bands at 39 k-points) on 16 vCPUs, summing to 77 s.", "BoltzTraP2, band interpolation and Boltzmann transport (14 atoms, 11 bands, 120 irreducible k-points): 4 s on 4 vCPUs (Intel Xeon).", "BoltzTraP2, band interpolation and search for valleys (14 atoms, 11 bands, 120 irreducible k-points): 2 s on 4 vCPUs (Intel Xeon).", "Together these used 21 vCPU-minutes."]}}